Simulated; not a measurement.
{"formula": "PS3F", "space_group": "Pc", "property": "electronic permittivity and Born charges", "method": {"name": "HSE06 perturbation theory, with the ions held, on the structure from r²SCAN+rVV10", "program": "dft", "known_error": "In our tests of HSE06 on 19 crystals without moments, the electronic permittivity was typically 2% from the measured one, and at worst 35% too low."}, "notes": ["The indices and the reflectance, at normal incidence, hold well below the gap and above the vibrations, and the polarisability is by Clausius and Mossotti's relation. A single permittivity is a mean over directions, and the single index and the reflectance follow from the mean electronic permittivity. The principal indices are listed lowest first, and the birefringence is their spread.", "Tensors have x along a and y in the plane of a and b, and a Born tensor is that of the atom at its site's listed position, with a row for each direction of the field. An element's sites are numbered in the structure's order.", "The structure's stability wasn't tested in HSE06.", "The remaining notes are on the crystal's structure and ground state.", "The gap in r²SCAN+rVV10 is typically 20 to 30% too narrow, by our tests."], "caution": "The crystal's structure or ground state is in some doubt; see the notes after the results.", "structure": {"cell": {"a": 6.504, "b": 6.433, "c": 6.952, "beta": 129.59}, "sites": [["P", "2a", 0, 0.1981, 0], ["S", "2a", -0.0834, 0.1189, 0.5126], ["S", "2a", 0.2225, 0.2119, 0.872], ["S", "2a", 0.6892, 0.3665, 0.829], ["F", "2a", 0.2371, 0.2566, 0.2774]], "relaxed_in": "r²SCAN+rVV10", "starting_structure": "a calculated one from the Alexandria database"}, "values": {"electronic_permittivity": 3.74, "refractive_index": 1.93, "principal_refractive_indices": [1.843, 1.943, 2.014], "birefringence": 0.17, "reflectance_below_the_gap": 0.101, "electronic_polarisability_Å3_per_formula_unit": 12.8, "electronic_permittivity_tensor": [[3.87, 0, -0.3], [0, 3.78, 0], [-0.3, 0, 3.58]], "born_charges_e": [{"site": "P", "mean": 2.65, "tensor": [[3.21, -0.13, 0.14], [-0.94, 2.53, -0.53], [-0.87, -1.09, 2.23]]}, {"site": "S1", "mean": -0.12, "tensor": [[-0.38, 0.34, 0.03], [0.01, -0.16, -0.17], [0.26, -0.47, 0.17]]}, {"site": "S2", "mean": -0.44, "tensor": [[-0.69, 0.06, 0.21], [0.24, -0.34, -0.16], [0.71, 0.26, -0.3]]}, {"site": "S3", "mean": -1.04, "tensor": [[-1.37, 0.46, -0.31], [0.71, -1.27, 0.44], [-0.1, 0.49, -0.48]]}, {"site": "F", "mean": -1.05, "tensor": [[-0.77, -0.05, -0.07], [0.02, -0.76, -0.35], [0, -0.11, -1.63]]}]}, "ground_state": {"method": "r²SCAN+rVV10", "program": "dft", "energy_above_hull_meV_per_atom": 79, "magnetic_order": "none"}, "notes_on_the_results": {"notes": ["The remaining notes are on the crystal's structure and ground state.", "The crystal's relaxation moved far from the starting structure."]}, "run_times": {"this_property": ["HSE06 single point (10 atoms, 3×3×3 k-mesh): 17 s on 16 vCPUs (Intel Xeon).", "HSE06 DFPT permittivity and Born charges with their ground state (10 atoms, 3×3×3 k-mesh, further k-points of its own for the field's response): 2.0 min on 16 vCPUs (Intel Xeon).", "Together these used 37 vCPU-minutes."]}}